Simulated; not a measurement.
{"formula": "Ru3Si", "space_group": "P4/mmm", "property": "plasma frequency and Fermi velocity", "method": {"name": "r²SCAN", "program": "The DFT code and BoltzTraP2 26.3.1", "known_error": "In our tests on 28 metals, its plasma frequencies missed the measured ones by 13% in the median and were mostly too high, most of all in the magnets Fe and FeSn, at 1.7 and 2.6 times the measured."}, "notes": ["BoltzTraP2 interpolated the bands from 355 irreducible k-points. The sums over the Fermi surface are at 300 K, without spin–orbit coupling. The plasma frequency is Drude's, unscreened. All electrons are taken to have one mean free path λ, which isn't calculated. Correlations that make electrons heavier are left out."], "structure": {"cell": {"a": 2.808, "c": 6.59}, "sites": [["Ru", "1a", 0, 0, 0], ["Ru", "2h", 0.5, 0.5, 0.28], ["Si", "1b", 0, 0, 0.5]], "relaxed_in": "r²SCAN", "starting_structure": "a calculated one from the Alexandria database"}, "values": {"plasma_frequency_eV": 5.86, "rms_fermi_velocity_1e5_m_per_s": 5.28, "resistivity_times_mean_free_path_1e-16_ohm_m2": 8.35, "lowest_plasma_frequency_eV": 4.93, "highest_plasma_frequency_eV": 6.28, "resistivity_times_mean_free_path_along_best_axis_1e-16_ohm_m2": 7.36, "resistivity_times_mean_free_path_along_worst_axis_1e-16_ohm_m2": 11.4}, "ground_state": {"method": "r²SCAN", "program": "dft", "energy_above_hull_meV_per_atom": 76, "magnetic_order": "none"}, "notes_on_the_results": {"notes": ["The plasma frequency is 6.28 eV in the ab plane and 4.93 along c, with a root mean square of 5.86. On their own k-mesh, these sums have 0.61 states per eV and atom at the Fermi level.", "The resistivity times λ is 7.36 × 10⁻¹⁶ Ω m² in the ab plane and 11.4 along c, with a harmonic mean of 8.35."]}, "run_times": {"this_property": ["r²SCAN single point with band energies, 3 runs (4 atoms, 784 k-points): from 10 s (bands at 140 k-points) to 11 s (bands at 320 k-points) on 4 vCPUs (AMD EPYC), summing to 32 s.", "BoltzTraP2, band interpolation and Boltzmann transport, 2 runs (4 atoms): 14 s (7 bands, 140 irreducible k-points) and 23 s (8 bands, 355 irreducible k-points) on 4 vCPUs (AMD EPYC).", "Together these used 4.6 vCPU-minutes."]}}